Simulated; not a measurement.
{"formula": "GaAl7N8", "space_group": "Cm", "property": "a dopant's or impurity's charge states, levels and formation energy", "of": {"defect": "interstitial Pd"}, "series": ["Guests between the atoms in GaAl7N8 (Cm)", "Pd between the atoms in different crystals"], "results": {"r²SCAN": {"method": {"name": "r²SCAN supercell at one k-point, searched from several starting structures in PBEsol, corrected for its size, and set against HSE06's band edges, with the energies of the states that are stable or nearly so from a larger supercell of 128 atoms", "program": "VASP 6.6.1 for the supercells and the alignment of the band edges, and our DFT code for the host's permittivities, gap in HSE06 and competing phases, with our own scripts for the search, the relaxations and the size correction", "known_error": "As it's run here, against 10 measured levels of interstitials (all in Si or Ge), this method was 0.08 eV off on average, or 7% of the gap (18% at worst), where guessing mid-gap is 27% off. Any that it didn't find in the gap (2) count as at its edge. That passed our mark. As it's run here, against 33 measured levels of 4d and 5d metals on a site (21 in Si or Ge), this method was 0.18 eV off on average, or 14% of the gap (35% at worst), and mostly too high, where guessing mid-gap is 26% off. Any that it didn't find in the gap (5) count as at its edge. That passed our mark. The tests of the method as it's run here weren't blind: the calculation, and our rules for which values count, were refined after results on those cases had been seen, though nothing was fitted to them. Formation energies were checked only for 8 interstitial 3d metals in Si, and were 0.43 eV (16%) from measured ones on average, and mostly too low.", "formation_energies": "They are VASP's, all lowered by 0.05 eV, which is our DFT code's difference from it on single points at a charge of 0, each with its own elements. That is because VASP's PAW files here are lighter."}, "values": {"host_band_gap_in_HSE06_eV": 5.23, "stable_charges": [4, 3, 2, 1, 0, -1, -2], "transition_levels": [{"charges": "+4/+3", "above_valence_band_eV": 0.05, "below_conduction_band_eV": 5.18}, {"charges": "+3/+2", "above_valence_band_eV": 0.47, "below_conduction_band_eV": 4.76}, {"charges": "+2/+1", "above_valence_band_eV": 1.51, "below_conduction_band_eV": 3.72}, {"charges": "+1/0", "above_valence_band_eV": 2.01, "below_conduction_band_eV": 3.22}, {"charges": "0/-1", "above_valence_band_eV": 4.64, "below_conduction_band_eV": 0.59}, {"charges": "-1/-2", "above_valence_band_eV": 4.9, "below_conduction_band_eV": 0.33}], "formation_energy_with_fermi_level_at_valence_band_top_eV": {"+4": 4.08, "+3": 4.13, "+2": 4.61, "+1": 6.11, "0": 8.13, "-1": 12.77, "-2": 17.67, "-3": 23.56}, "formation_energy_with_fermi_level_in_mid_gap_eV": 8.13, "growth_for_these_energies": {"favours_the_defect": "most", "chemical_potentials_from_elements_at_0_K_eV": {"Pd": -1.05}, "in_equilibrium_with": ["N₂ gas at 1000 K and 1 bar", "solid GaN from the Materials Project", "solid PdGa from the Materials Project"]}, "unpaired_electrons": {"+4": 0, "+3": 1, "+2": 2, "+1": 1, "0": 0, "-1": 1, "-2": 0}, "capture_of_a_carrier": {"charge_before": 1, "captures": "electron", "zero_phonon_line_eV": 3.22, "relaxation_energy_eV": 0.64, "mean_phonon_energy_meV": null, "huang_rhys_factor": null, "classical_barrier_to_nonradiative_capture_eV": null, "emission_peak_if_radiative_eV": 2.57, "emission_width_at_300_K_eV": 0.55}}, "bader_charges": {"method": "Bader's partition of r²SCAN's density in our DFT code, on VASP's structures and spins, in units of e. They are usually much smaller than formal charges.", "by_the_cell's_charge": {"+4": {"guest": 0.68, "nearest_neighbours": [{"element": "Al", "count": 3, "mean_charge": 2.5, "in_the_perfect_crystal": 2.5}, {"element": "N", "count": 6, "mean_charge": -2.02, "in_the_perfect_crystal": -2.39}]}, "+3": {"guest": 0.44, "nearest_neighbours": [{"element": "Al", "count": 5, "mean_charge": 2.5, "in_the_perfect_crystal": 2.5}, {"element": "N", "count": 6, "mean_charge": -2.1, "in_the_perfect_crystal": -2.39}]}, "+2": {"guest": 0.22, "nearest_neighbours": [{"element": "Al", "count": 5, "mean_charge": 2.5, "in_the_perfect_crystal": 2.5}, {"element": "N", "count": 5, "mean_charge": -2.17, "in_the_perfect_crystal": -2.42}]}, "+1": {"guest": -0.03, "nearest_neighbours": [{"element": "Ga", "count": 1, "mean_charge": 1.6, "in_the_perfect_crystal": 1.65}, {"element": "Al", "count": 1, "mean_charge": 2.49, "in_the_perfect_crystal": 2.5}, {"element": "N", "count": 3, "mean_charge": -2.15, "in_the_perfect_crystal": -2.36}]}, "0": {"guest": -0.52, "nearest_neighbours": [{"element": "Al", "count": 2, "mean_charge": 2.48, "in_the_perfect_crystal": 2.5}, {"element": "N", "count": 2, "mean_charge": -2.25, "in_the_perfect_crystal": -2.5}]}, "−1": {"guest": -0.43, "nearest_neighbours": [{"element": "Ga", "count": 1, "mean_charge": 0.83, "in_the_perfect_crystal": 1.65}, {"element": "Al", "count": 2, "mean_charge": 2.49, "in_the_perfect_crystal": 2.5}, {"element": "N", "count": 2, "mean_charge": -2.14, "in_the_perfect_crystal": -2.29}]}, "−2": {"guest": -0.49, "nearest_neighbours": [{"element": "Ga", "count": 1, "mean_charge": 0.29, "in_the_perfect_crystal": 1.65}, {"element": "Al", "count": 4, "mean_charge": 2.49, "in_the_perfect_crystal": 2.5}, {"element": "N", "count": 2, "mean_charge": -2.17, "in_the_perfect_crystal": -2.29}]}}}, "second_code": {"method": "Our DFT code repeated the stable states in r²SCAN as single points on VASP's structures and spins, with its own PAW files and its own energies of the elements. It then searched each for a lower electronic state, with the spin free and the atoms held. The structures, the band edges, any change in a larger supercell and any hydrogen-like estimate are taken from the first calculation, so those aren't checked.", "levels_above_valence_band": {"(+4/+3)": {"VASP_eV": 0.05, "dft_eV": 0.07, "difference_as_percent_of_the_gap": 0.4}, "(+3/+2)": {"VASP_eV": 0.47, "dft_eV": 0.47, "difference_as_percent_of_the_gap": 0.0}, "(+2/+1)": {"VASP_eV": 1.51, "dft_eV": 1.51, "difference_as_percent_of_the_gap": 0.1}, "(+1/0)": {"VASP_eV": 2.01, "dft_eV": 2.0, "difference_as_percent_of_the_gap": -0.2}, "(0/−1)": {"VASP_eV": 4.64, "dft_eV": 4.62, "difference_as_percent_of_the_gap": -0.3}, "(−1/−2)": {"VASP_eV": 4.9, "dft_eV": 4.89, "difference_as_percent_of_the_gap": -0.1}}, "formation_energy_from_the_elements_in_mid_gap": {"VASP_eV": 7.13, "dft_eV": 7.08, "difference_as_percent": -0.7}, "search_by_charge": {"+4": "It found no state more than 0.05 eV lower.", "+3": "It found no state more than 0.05 eV lower.", "+2": "It found no state more than 0.05 eV lower.", "+1": "It found no state more than 0.05 eV lower.", "0": "It found no state more than 0.05 eV lower.", "−1": "It found no state more than 0.05 eV lower.", "−2": "It found no state more than 0.05 eV lower."}}, "g0w0": {"method": "Our DFT code ran G₀W₀ from r²SCAN, without spin–orbit coupling, on the host's own cell, with a k-mesh of 3×3×3, and on the defect's closed shells, with the supercell's 64 sites and one k-point. A closed shell's quasiparticle gives the level with the atoms held, and our own code corrects that for the cell's size, taking its charge as a point. VASP's energy of the relaxation that follows is added where an electron leaves, and subtracted where one arrives. A level that takes several electrons at once is the mean of its steps. These levels weren't converged in the cell's size or checked against measurements, and a d or f level can depend strongly on the functional from which G₀W₀ starts.", "host's_gap_eV": 5.96, "levels": {"(+4/+3)": {"r²SCAN's_level_as_percent_of_HSE06's_gap": 1, "G₀W₀'s_level_above_its_valence_band_eV": 0.01, "as_percent_of_its_gap": 0, "steps": [{"from_charge": 4, "to_charge": 3, "G₀W₀'s_level_with_the_atoms_held_eV": 0.59, "r²SCAN's_relaxation_energy_eV": 0.66, "change_in_a_larger_supercell_eV": 0.07}]}, "(+1/0)": {"r²SCAN's_level_as_percent_of_HSE06's_gap": 38, "G₀W₀'s_level_above_its_valence_band_eV": 2.13, "as_percent_of_its_gap": 36, "steps": [{"from_charge": 0, "to_charge": 1, "G₀W₀'s_level_with_the_atoms_held_eV": 1.3, "r²SCAN's_relaxation_energy_eV": 0.7, "change_in_a_larger_supercell_eV": 0.13}]}, "(0/−1)": {"r²SCAN's_level_as_percent_of_HSE06's_gap": 89, "G₀W₀'s_level_above_its_valence_band_eV": 5.09, "as_percent_of_its_gap": 85, "steps": [{"from_charge": 0, "to_charge": -1, "G₀W₀'s_level_with_the_atoms_held_eV": 6.57, "r²SCAN's_relaxation_energy_eV": 1.1, "change_in_a_larger_supercell_eV": -0.37}]}, "(−1/−2)": {"r²SCAN's_level_as_percent_of_HSE06's_gap": 94, "G₀W₀'s_level_above_its_valence_band_eV": 5.18, "as_percent_of_its_gap": 87, "steps": [{"from_charge": -2, "to_charge": -1, "G₀W₀'s_level_with_the_atoms_held_eV": 4.24, "r²SCAN's_relaxation_energy_eV": 0.9, "change_in_a_larger_supercell_eV": 0.04}]}}}}, "HSE06": {"method": {"name": "HSE06 supercell at one k-point, with the atoms relaxed from where r²SCAN left them after a search in PBEsol, and corrected for its size, with r²SCAN's changes of energy in a larger supercell of 128 atoms", "program": "Our DFT code, after the semilocal runs in VASP 6.6.1, with our own scripts for the search, the relaxations and the size correction", "known_error": "As it's run here, against 9 measured levels of interstitials (all in Si or Ge), this method was 0.13 eV off on average, or 12% of the gap (28% at worst), where guessing mid-gap is 26% off. Any that it didn't find in the gap (2) count as at its edge. That missed our pass mark, since it lacked over a fifth of the levels. It gave no value for 1 more. As it's run here, against 33 measured levels of 4d and 5d metals on a site (21 in Si or Ge), this method was 0.12 eV off on average, or 10% of the gap (32% at worst), and mostly too high, where guessing mid-gap is 26% off. Any that it didn't find in the gap (6) count as at its edge. That passed our mark. The tests of the method as it's run here weren't blind: the calculation, and our rules for which values count, were refined after results on those cases had been seen, though nothing was fitted to them."}, "values": {"host_band_gap_eV": 5.23, "stable_charges": [3, 2, 1, 0, -1, -2], "transition_levels": [{"charges": "+3/+2", "above_valence_band_eV": 0.26, "below_conduction_band_eV": 4.97}, {"charges": "+2/+1", "above_valence_band_eV": 1.35, "below_conduction_band_eV": 3.88}, {"charges": "+1/0", "above_valence_band_eV": 1.85, "below_conduction_band_eV": 3.38}, {"charges": "0/-1", "above_valence_band_eV": 4.76, "below_conduction_band_eV": 0.47}, {"charges": "-1/-2", "above_valence_band_eV": 4.81, "below_conduction_band_eV": 0.42}], "capture_of_a_carrier": {"charge_before": 1, "captures": "electron", "zero_phonon_line_eV": 3.38, "relaxation_energy_eV": 0.72, "mean_phonon_energy_meV": null, "huang_rhys_factor": null, "classical_barrier_to_nonradiative_capture_eV": null, "emission_peak_if_radiative_eV": 2.66, "emission_width_at_300_K_eV": 0.58}}}, "DD-RSH-CAM": {"method": {"name": "DD-RSH-CAM supercell at one k-point, with the atoms relaxed from where r²SCAN left them after a search in PBEsol, and corrected for its size, with r²SCAN's changes of energy in a larger supercell of 128 atoms", "program": "Our DFT code, after the semilocal runs in VASP 6.6.1, with our own scripts for the search, the relaxations and the size correction", "known_error": "As it's run here, against 9 measured levels of interstitials (all in Si or Ge), this method was 0.23 eV off on average, or 20% of the gap (54% at worst), and mostly too high, where guessing mid-gap is 26% off. Any that it didn't find in the gap (2) count as at its edge. That missed our pass mark, since it lacked over a fifth of the levels. It gave no value for 1 more. As it's run here, against 31 measured levels of 4d and 5d metals on a site (21 in Si or Ge), this method was 0.17 eV off on average, or 13% of the gap (32% at worst), and mostly too high, where guessing mid-gap is 25% off. Any that it didn't find in the gap (6) count as at its edge. That passed our mark. It gave no value for 2 more. The tests of the method as it's run here weren't blind: the calculation, and our rules for which values count, were refined after results on those cases had been seen, though nothing was fitted to them."}, "values": {"host_band_gap_eV": 5.99, "stable_charges": [4, 3, 2, 1, 0, -2], "further_charges_may_be_stable": true, "transition_levels": [{"charges": "+4/+3", "above_valence_band_eV": 0.17, "below_conduction_band_eV": 5.82}, {"charges": "+3/+2", "above_valence_band_eV": 0.52, "below_conduction_band_eV": 5.46}, {"charges": "+2/+1", "above_valence_band_eV": 1.99, "below_conduction_band_eV": 4.0}, {"charges": "+1/0", "above_valence_band_eV": 2.4, "below_conduction_band_eV": 3.59}, {"charges": "0/-2", "above_valence_band_eV": 5.54, "below_conduction_band_eV": 0.45}], "capture_of_a_carrier": {"charge_before": 1, "captures": "electron", "zero_phonon_line_eV": 3.59, "relaxation_energy_eV": 0.84, "mean_phonon_energy_meV": null, "huang_rhys_factor": null, "classical_barrier_to_nonradiative_capture_eV": null, "emission_peak_if_radiative_eV": 2.75, "emission_width_at_300_K_eV": 0.62}}}}, "agreement": "The functionals r²SCAN, HSE06 and DD-RSH-CAM agree that this defect can turn positive (a donor level) or negative (an acceptor level), but not on its charges: in r²SCAN it is stable at a charge of +4, +3, +2, +1, 0, −1 and −2; in HSE06 at +3, +2, +1, 0, −1 and −2; in DD-RSH-CAM at +4, +3, +2, +1, 0 and −2. A level counts here however deep it is, and needn't dope the crystal. Further charges may be stable in DD-RSH-CAM. Of the levels that can be compared, (+2/+1) differs most: r²SCAN, HSE06 and DD-RSH-CAM put it 29%, 26% and 33% of the way up their gaps, and differ by 7% of the gap. These results aren't independent: the hybrids start from r²SCAN's structures and spins, or from each other's, and try no other charge, and r²SCAN takes HSE06's band edges.", "formation_energy_from_the_elements_in_mid_gap": {"about": "The guest comes from its element at 0 K, and any atom that it replaces returns to its own, so no compound limits their chemical potentials. The Fermi level is in the middle of HSE06's gap, and each method has its own lowest charge there. The elements have r²SCAN's structures and magnetic orders in each method, but for weak moments and moves worth under 0.05 eV, and any change that r²SCAN found in a larger supercell is added in each. Unless it's noted otherwise, the r²SCAN and rev-vdW-DF2 values are VASP's, shifted by our DFT code's difference from it on single points in r²SCAN. The HSE06 value comes from the same code and supercells as its levels, with no dispersion forces. The rev-vdW-DF2 value comes from single points in VASP on r²SCAN's structures and spins, at each charge within 0.5 eV of the lowest in r²SCAN. HSE06's and rev-vdW-DF2's formation energies haven't been checked against measurements. HSE06's value rests on elemental Pd, and a hybrid is poorly suited to a metal with partly filled d bands.", "r²SCAN": {"program": "VASP, shifted towards our DFT code", "charge": 0, "energy_eV": 7.08}, "HSE06": {"program": "our DFT code", "charge": 0, "energy_eV": 6.57, "by_charge_with_fermi_level_at_valence_band_top_eV": {"+3": 3.11, "+2": 3.36, "+1": 4.71, "0": 6.57, "−1": 11.32, "−2": 16.13}}, "rev-vdW-DF2": {"program": "VASP, shifted towards our DFT code", "charge": 0, "energy_eV": 7.03}, "agreement": {"on_the_sign": "they agree", "spread_eV": 0.51, "spread_as_percent_of_the_mean_size": 7}}, "explaining_quantities": {"about": "These are for the first supercell, and the charges that came out stable, except those whose energy is only an estimate. Each functional relaxes from the last one's structure, and stops once it's predicted to gain under 8 meV more (16 in r²SCAN, after its first step), so distances may be a few hundredths of an Å off its own minimum, or still the last one's. One k-point can split bonds that should be equal, by as much as 6% for a soft centre in a narrow gap, and so a splitting of that size doesn't show a real distortion. A guest's move off its site may be false too. Orbitals are Kohn–Sham ones at the supercell's one k-point, which misses the band edges, and count from that functional's own valence-band top with no correction for the cell's charge, so they aren't transition levels. The nearest atoms needn't all be bonded.", "host_band_edges_on_r²SCAN's_structure_with_the_mean_potentials_aligned": {"r²SCAN": {"valence_band_top_eV": 0.0, "conduction_band_bottom_eV": 4.48}, "HSE06": {"valence_band_top_eV": -0.63, "conduction_band_bottom_eV": 4.59}}, "host_static_permittivity_in_r²SCAN_principal_values": [8.0, 8.0, 9.3], "r²SCAN": {"moments_and_shares": "within VASP's atomic spheres", "by_charge": {"+4": {"nearest_atoms_Å": {"N": [2.08, 2.13, 2.14, 2.15, 2.15, 2.28], "Al": [2.31, 2.31, 2.41]}, "largest_move_of_a_host_atom_Å": 0.91, "the_cell's_moment_μB": 0, "highest_filled_orbital": {"eV": -0.37, "percent_on_the_guest": 1}, "lowest_empty_orbital": {"eV": 1.03, "percent_on_the_guest": 47}}, "+3": {"nearest_atoms_Å": {"N": [2.14, 2.15, 2.17, 2.19, 2.2, 2.53], "Al": [2.33, 2.33, 2.36, 2.61, 2.61]}, "largest_move_of_a_host_atom_Å": 0.93, "the_cell's_moment_μB": 1, "moment_on_the_guest_μB": 0.36, "highest_filled_orbital": {"eV": 0.58, "percent_on_the_guest": 42}, "lowest_empty_orbital": {"eV": 1.1, "percent_on_the_guest": 50}}, "+2": {"nearest_atoms_Å": {"N": [2.1, 2.23, 2.23, 2.32, 2.32], "Al": [2.3, 2.37, 2.37, 2.55, 2.55]}, "largest_move_of_a_host_atom_Å": 0.96, "the_cell's_moment_μB": 2, "moment_on_the_guest_μB": 0.9, "highest_filled_orbital": {"eV": 0.58, "percent_on_the_guest": 46}, "lowest_empty_orbital": {"eV": 1.63, "percent_on_the_guest": 53}}, "+1": {"nearest_atoms_Å": {"N": [2.03, 2.18, 2.31], "Al": [2.18], "Ga": [2.43]}, "largest_move_of_a_host_atom_Å": 1.11, "the_cell's_moment_μB": 1, "moment_on_the_guest_μB": 0.49, "highest_filled_orbital": {"eV": 0.71, "percent_on_the_guest": 48}, "lowest_empty_orbital": {"eV": 1.54, "percent_on_the_guest": 57}}, "0": {"nearest_atoms_Å": {"N": [2.03, 2.19], "Al": [2.15, 2.31, 2.52]}, "largest_move_of_a_host_atom_Å": 1.05, "the_cell's_moment_μB": 0, "highest_filled_orbital": {"eV": 1.29, "percent_on_the_guest": 61}, "lowest_empty_orbital": {"eV": 5.08, "percent_on_the_guest": 16}}, "-1": {"nearest_atoms_Å": {"N": [2.01, 2.04, 2.48], "Ga": [2.19], "Al": [2.39, 2.4, 2.46, 2.48]}, "largest_move_of_a_host_atom_Å": 0.85, "the_cell's_moment_μB": 1, "moment_on_the_guest_μB": 0.01, "highest_filled_orbital": {"eV": 2.93, "percent_on_the_guest": 4}, "lowest_empty_orbital": {"eV": 4.27, "percent_on_the_guest": 7}}, "-2": {"nearest_atoms_Å": {"N": [2.02, 2.08], "Ga": [2.23], "Al": [2.41, 2.44, 2.45, 2.46]}, "largest_move_of_a_host_atom_Å": 0.97, "the_cell's_moment_μB": 0, "highest_filled_orbital": {"eV": 3.04, "percent_on_the_guest": 9}, "lowest_empty_orbital": {"eV": 5.24, "percent_on_the_guest": 31}}}}, "HSE06": {"moments_and_shares": "Hirshfeld's and Voronoi's, in our DFT code", "by_charge": {"+3": {"nearest_atoms_Å": {"N": [2.12, 2.12, 2.16, 2.16, 2.17, 2.53], "Al": [2.33, 2.33, 2.38, 2.61, 2.61]}, "largest_move_of_a_host_atom_Å": 0.93, "the_cell's_moment_μB": 1, "moment_on_the_guest_μB": 0.36, "highest_filled_orbital": {"eV": 0.47, "percent_on_the_guest": 26}, "lowest_empty_orbital": {"eV": 2.19, "percent_on_the_guest": 41}}, "+2": {"nearest_atoms_Å": {"N": [2.09, 2.22, 2.22, 2.29, 2.29, 2.6], "Al": [2.32, 2.36, 2.36, 2.55, 2.55]}, "largest_move_of_a_host_atom_Å": 0.96, "the_cell's_moment_μB": 2, "moment_on_the_guest_μB": 0.95, "highest_filled_orbital": {"eV": 0.5, "percent_on_the_guest": 27}, "lowest_empty_orbital": {"eV": 2.59, "percent_on_the_guest": 41}}, "+1": {"nearest_atoms_Å": {"N": [2.02, 2.16, 2.3], "Al": [2.19], "Ga": [2.43]}, "largest_move_of_a_host_atom_Å": 1.12, "the_cell's_moment_μB": 1, "moment_on_the_guest_μB": 0.53, "highest_filled_orbital": {"eV": 0.63, "percent_on_the_guest": 32}, "lowest_empty_orbital": {"eV": 2.59, "percent_on_the_guest": 48}}, "0": {"nearest_atoms_Å": {"N": [2.02, 2.18, 2.52], "Al": [2.16, 2.32, 2.51]}, "largest_move_of_a_host_atom_Å": 1.05, "the_cell's_moment_μB": 0, "highest_filled_orbital": {"eV": 1.29, "percent_on_the_guest": 44}, "lowest_empty_orbital": {"eV": 5.92, "percent_on_the_guest": 7}}, "-1": {"nearest_atoms_Å": {"N": [2.0, 2.03, 2.46], "Ga": [2.2], "Al": [2.39, 2.4, 2.46, 2.48]}, "largest_move_of_a_host_atom_Å": 0.84, "the_cell's_moment_μB": 1, "moment_on_the_guest_μB": 0.02, "highest_filled_orbital": {"eV": 3.27, "percent_on_the_guest": 3}, "lowest_empty_orbital": {"eV": 5.12, "percent_on_the_guest": 4}}, "-2": {"nearest_atoms_Å": {"N": [2.0, 2.07], "Ga": [2.23], "Al": [2.41, 2.43, 2.45, 2.46]}, "largest_move_of_a_host_atom_Å": 0.96, "the_cell's_moment_μB": 0, "highest_filled_orbital": {"eV": 3.3, "percent_on_the_guest": 5}, "lowest_empty_orbital": {"eV": 6.0, "percent_on_the_guest": 16}}}}, "DD-RSH-CAM": {"moments_and_shares": "Hirshfeld's and Voronoi's, in our DFT code", "by_charge": {"+4": {"nearest_atoms_Å": {"N": [2.05, 2.1, 2.1, 2.11, 2.11, 2.25], "Al": [2.31, 2.31, 2.43]}, "largest_move_of_a_host_atom_Å": 0.93, "the_cell's_moment_μB": 0, "highest_filled_orbital": {"eV": -0.39, "percent_on_the_guest": 0}, "lowest_empty_orbital": {"eV": 3.09, "percent_on_the_guest": 35}}, "+3": {"nearest_atoms_Å": {"N": [2.11, 2.12, 2.16, 2.16, 2.18, 2.53], "Al": [2.33, 2.33, 2.39, 2.61, 2.61]}, "largest_move_of_a_host_atom_Å": 0.94, "the_cell's_moment_μB": 1, "moment_on_the_guest_μB": 0.34, "highest_filled_orbital": {"eV": 0.25, "percent_on_the_guest": 22}, "lowest_empty_orbital": {"eV": 3.27, "percent_on_the_guest": 42}}, "+2": {"nearest_atoms_Å": {"N": [2.09, 2.22, 2.22, 2.28, 2.28, 2.57], "Al": [2.34, 2.35, 2.35, 2.56, 2.55]}, "largest_move_of_a_host_atom_Å": 0.96, "the_cell's_moment_μB": 2, "moment_on_the_guest_μB": 1.03, "highest_filled_orbital": {"eV": 0.33, "percent_on_the_guest": 20}, "lowest_empty_orbital": {"eV": 3.79, "percent_on_the_guest": 43}}, "+1": {"nearest_atoms_Å": {"N": [2.03, 2.16, 2.31], "Al": [2.19], "Ga": [2.44]}, "largest_move_of_a_host_atom_Å": 1.12, "the_cell's_moment_μB": 1, "moment_on_the_guest_μB": 0.6, "highest_filled_orbital": {"eV": 0.47, "percent_on_the_guest": 27}, "lowest_empty_orbital": {"eV": 3.9, "percent_on_the_guest": 51}}, "0": {"nearest_atoms_Å": {"N": [2.03, 2.19, 2.52], "Al": [2.15, 2.32, 2.51]}, "largest_move_of_a_host_atom_Å": 1.05, "the_cell's_moment_μB": 0, "highest_filled_orbital": {"eV": 1.29, "percent_on_the_guest": 43}, "lowest_empty_orbital": {"eV": 6.8, "percent_on_the_guest": 5}}, "-2": {"nearest_atoms_Å": {"N": [2.0, 2.07], "Ga": [2.23], "Al": [2.41, 2.42, 2.44, 2.46]}, "largest_move_of_a_host_atom_Å": 0.94, "the_cell's_moment_μB": 0, "highest_filled_orbital": {"eV": 3.57, "percent_on_the_guest": 5}, "lowest_empty_orbital": {"eV": 6.99, "percent_on_the_guest": 15}}}}}, "structure": {"host": {"relaxed_in": "r²SCAN", "relaxed_by": "our DFT code", "cell": {"a": 10.019, "b": 6.231, "c": 7.364, "beta": 132.87}, "sites": [["Ga", "2a", 0, 0, 0], ["Al", "2a", 0.0854, 0, 0.6667], ["Al", "2a", 0.5012, 0, 0.0005], ["Al", "2a", 0.5827, 0, 0.666], ["Al", "4b", 0.2511, 0.2502, 0.5008], ["Al", "4b", 0.3348, 0.2494, 0.1681], ["N", "2a", 0.3109, 0, 0.0007], ["N", "2a", 0.3929, 0, 0.6667], ["N", "2a", 0.8052, 0, 1], ["N", "2a", 0.8928, 0, 0.6602], ["N", "4b", 0.0613, 0.2506, 0.5008], ["N", "4b", 0.1471, 0.2548, 0.1709]], "starting_structure": "an ordered model of a disordered alloy, made by putting other elements into a structure from the Materials Project or the Crystallography Open Database and relaxing it with the learned potential PET-OMat"}, "defect_in_r²SCAN": {"supercell_vectors_Å": [[-5.009, -6.231, -5.396], [5.009, -6.231, 5.396], [-5.01, -6.231, 5.398]], "the_16_nearest_atoms_from_the_guest_by_charge_Å": {"+4": [["N", -1.43, 0.0, -1.51], ["N", 1.34, -1.53, -0.66], ["N", 1.34, 1.53, -0.66], ["N", -1.13, -1.5, 1.04], ["N", -1.13, 1.5, 1.04], ["N", 1.3, 0.0, 1.87], ["Al", 0.87, -1.75, 1.22], ["Al", 0.87, 1.75, 1.22], ["Al", 1.62, 0.0, -1.78], ["Al", -1.96, 1.64, -0.73], ["Al", -1.96, -1.64, -0.73], ["Al", -1.86, 0.0, 2.06], ["Ga", 0.69, 3.14, -1.63], ["Ga", 0.69, -3.14, -1.63], ["N", -1.23, -3.1, -1.6], ["N", -1.24, 3.1, -1.6]], "+3": [["N", 1.4, 1.53, -0.55], ["N", 1.4, -1.53, -0.55], ["N", -1.57, 0.0, -1.5], ["N", -1.11, -1.5, 1.14], ["N", -1.11, 1.51, 1.15], ["Al", 0.9, -1.67, 1.35], ["Al", 0.9, 1.67, 1.35], ["Al", 1.68, 0.0, -1.66], ["N", 1.41, 0.0, 2.1], ["Al", -1.94, -1.62, -0.64], ["Al", -1.94, 1.63, -0.64], ["Al", -1.81, 0.0, 2.15], ["Ga", 0.73, 3.12, -1.51], ["Ga", 0.73, -3.13, -1.51], ["N", -1.21, -3.1, -1.49], ["N", -1.21, 3.1, -1.49]], "+2": [["N", -1.59, 0.0, -1.36], ["N", 1.52, 1.58, -0.42], ["N", 1.52, -1.58, -0.42], ["Al", 1.75, 0.0, -1.49], ["N", -1.1, 1.55, 1.31], ["N", -1.1, -1.56, 1.32], ["Al", 0.9, 1.66, 1.43], ["Al", 0.9, -1.66, 1.43], ["Al", -1.9, 1.63, -0.48], ["Al", -1.89, -1.64, -0.47], ["N", 1.43, 0.0, 2.2], ["Al", -1.74, 0.0, 2.27], ["Ga", 0.79, 3.12, -1.37], ["Ga", 0.79, -3.12, -1.37], ["N", -1.16, 3.1, -1.35], ["N", -1.16, -3.1, -1.35]], "+1": [["N", -1.85, 0.23, 0.8], ["Al", 1.97, 0.19, 0.92], ["N", 1.65, -1.41, -0.18], ["N", 1.52, 1.74, -0.13], ["Ga", -1.88, -1.53, -0.19], ["Al", -1.81, 1.82, -0.18], ["Al", 0.92, -1.39, -1.97], ["N", -1.03, -1.39, -1.97], ["Al", 0.86, 1.73, -1.94], ["N", -1.08, 1.75, -1.94], ["Al", 0.88, -2.9, 0.76], ["Al", -1.76, 0.18, 2.64], ["N", 1.67, 0.18, 2.71], ["N", 1.47, 0.18, -2.85], ["N", -1.03, -2.95, 0.78], ["Al", -1.64, 0.18, -2.84]], "0": [["N", -1.83, -0.6, 0.63], ["Al", 1.92, -0.67, 0.71], ["N", 1.68, -0.57, -1.28], ["Al", -1.8, -0.62, -1.31], ["Al", 0.9, 1.0, -2.13], ["N", 1.71, 1.0, 1.6], ["Al", -1.78, 1.02, 1.54], ["N", -1.08, 1.0, -2.17], ["Ga", 0.88, 2.47, 0.59], ["N", -1.11, 2.54, 0.61], ["Al", 0.88, -2.1, -2.09], ["Al", -1.76, -2.17, 1.53], ["N", -1.05, -2.14, -2.14], ["N", 1.53, 2.54, -1.24], ["Al", -1.65, 2.53, -1.2], ["N", 1.72, -2.24, 1.61]], "-1": [["N", -0.02, -1.1, -1.69], ["N", 0.01, 0.94, 1.81], ["Ga", -1.17, -1.26, 1.36], ["Al", -0.81, 0.53, -2.19], ["Al", -0.79, 2.17, 0.65], ["Al", 1.82, -1.08, -1.26], ["N", -0.19, 2.15, -1.24], ["Al", 1.83, 0.55, 1.58], ["N", 2.39, -1.07, 0.63], ["Al", 1.72, 2.05, -1.17], ["N", 2.33, 2.09, 0.61], ["N", 2.38, 0.53, -2.1], ["N", -2.96, -1.12, 0.65], ["N", -0.13, -2.83, 1.65], ["N", -2.69, 2.06, 0.63], ["N", -2.69, 0.5, -2.09]], "-2": [["N", -0.08, -1.07, -1.71], ["N", 0.09, 1.11, 1.76], ["Ga", -1.3, -1.18, 1.38], ["Al", -0.81, 2.2, 0.56], ["Al", -0.84, 0.55, -2.22], ["Al", 1.78, -1.04, -1.33], ["Al", 1.84, 0.61, 1.51], ["N", -0.24, 2.19, -1.32], ["N", 2.37, -1.04, 0.55], ["Al", 1.66, 2.07, -1.25], ["N", 2.33, 2.13, 0.5], ["N", -0.19, -2.79, 1.55], ["N", 2.33, 0.56, -2.19], ["N", -3.09, -1.13, 0.52], ["Al", -0.87, 0.47, 3.19], ["Al", 1.66, -2.56, 1.45]]}}}, "notes": {"on all the methods": ["Charges from +4 to −4 were calculated, in a supercell of 64 atoms whose images lie 9.6 Å apart. There, at one mean-value k-point, away from Γ, VASP relaxed 288 defect structures with PBEsol, and then, with r²SCAN, the best at each charge that the defect held. A relaxation stops, often at its first step in the second functional, once it is predicted to gain under 4 meV more in the first or 8 meV in the second (16 after its first step), and that gain is counted. One that runs out of steps may have up to 50 meV left. The size correction (after Kumagai and Oba) uses a static permittivity of 8.0 to 9.3 by axis. Of the structures in PBEsol, 168 began from random places, at charges of +4, +3, +2, +1, 0, −1 and −2. An earlier best structure at each such charge was also relaxed further in PBEsol, towards a tolerance of 0.2 meV. Where PBEsol left other forms near the best there, the lowest few were relaxed in r²SCAN too. Last, eight in PBEsol began from the best structure of a nearby charge. That stage, with its finds carried to nearby charges, lowered the first supercell's own state by 0.09 eV at +1 and 0.06 eV at 0. Since the first supercell's size can decide between close structures, ten more of them, at charges of +4, +3, +2, +1 and 0, were relaxed in r²SCAN in a larger one too. No clearly lower state came of that.", "Only its likeliest places and some random ones were calculated, so a lower one may have been missed.", "A guest that takes a host atom's site, and leaves that atom between the others, can count as this defect too, but the search often misses such forms. The values aren't compared with those of the two as separate defects, which may cost less.", "At a charge of 0 the larger supercell changed the energy by far more than is usual, so the two cells may have relaxed to different structures, and the energies and levels there are less sure.", "Only the nearest neighbours are listed, so longer bonds may be left out.", "Every value leaves out spin–orbit coupling, which in r²SCAN hardly changes the host's gap.", "The host was relaxed with its symmetry kept. On a coarser k-mesh that both codes took, VASP's gap with the supercell's PAW files differs from our DFT code's in HSE06 by −0.008 eV (−0.2%), and in DD-RSH-CAM by −0.045 eV (−0.7%). The conduction-band bottom is set by our DFT code's gap, so depths below it from VASP's cells would change by as much against VASP's own.", "DD-RSH-CAM's share of exact exchange comes from the electronic permittivity in r²SCAN, and wasn't made self-consistent. Fitted to the screening in the random-phase approximation on r²SCAN's bands, its inverse range is 1.44 Å⁻¹.", "The search can still miss a lower structure. In 91 settled defects of a random sample, twelve further random starting structures at each charge that they held lowered the least energy at some Fermi level by over 0.1 eV in 11, in r²SCAN's first supercell. The median of those falls was 0.4 eV (17% of the gap), and the largest 1.9 eV. Counting unstable charges too, 27 of 424 states fell by over 0.1 eV. This record's search had one more round than was tested there, and how often that still misses a structure wasn't measured.", "At a charge of +1 and 0, the search's last stage replaced its earlier state, for a gain of under 0.5 eV. That earlier state could still be the lower in a larger supercell or a hybrid.", "To scale any error here, 0.1 eV is 1.9% of this crystal's gap in HSE06. The tests and other runs of ours that the methods' notes cite mostly used earlier builds of the programs."], "on r²SCAN": ["Aligned by the mean electrostatic potential, HSE06's valence-band top lies 0.63 eV below r²SCAN's, and its conduction-band bottom 0.11 eV above r²SCAN's, whose gap is 4.48 eV with the supercell's settings. Unless it is said below, a deep level stays put while those edges move, so its depth changes by that edge's shift.", "With r²SCAN, VASP also relaxed the states that are stable or nearly so in a larger supercell, of 128 atoms whose images lie 11.8 Å apart, and corrected them likewise. That changed their energies by −0.04 eV at +4, +0.03 eV at +3, +0.06 eV at +2, +0.33 eV at +1, +0.46 eV at 0, +0.09 eV at −1 and +0.12 eV at −2. The results include those changes, while the structures and the relaxation that follows a capture are the first cell's. Any other charge takes the change of the nearest one that was repeated. Counting from the valence-band top, the first cell alone gave (+3/+2) at 0.45 eV; (+2/+1) at 1.24 eV; (+1/0) at 1.88 eV; (0/−2) at 4.94 eV. A still larger cell might move (+2/+1), (+1/0), (0/−1) and the formation energy by up to as much again, either way.", "At a charge of +2, with two unpaired electrons and 51% of the atoms' spin on one Pd, it has 5 N at 2.10 to 2.32 Å and 5 Al at 2.30 to 2.55 Å, and one Al atom has moved 1.0 Å away from it. At a charge of +1, with one unpaired electron and 55% of the atoms' spin on one Pd, it has 3 N at 2.03 to 2.31 Å, 1 Al at 2.18 Å and 1 Ga at 2.43 Å, and one Al atom has moved 1.1 Å away from it. At a charge of +3, with one unpaired electron and 70% of the atoms' spin on one Pd and one N, it has 6 N at 2.14 to 2.53 Å and 5 Al at 2.33 to 2.61 Å, and one Al atom has moved 0.9 Å away from it. At a charge of +4, it has 6 N at 2.08 to 2.28 Å and 3 Al at 2.31 to 2.41 Å, and one Al atom has moved 0.9 Å away from it. At a charge of 0, it has 2 N at 2.03 to 2.19 Å and 2 Al at 2.15 to 2.31 Å, and one Al atom has moved 1.1 Å away from it.", "These energies put the crystal 2 meV per atom above its competing phases of other formulas, which is within the functional's error, so it is taken as level with them, which narrows the chemical potentials' range or fixes them. From its element at 0 K, whatever else that would form, it costs 1.05 eV less.", "At a charge of +1 the defect can capture an electron from the conduction-band bottom, which frees 3.22 eV. The atoms then rearrange, by 29.1 amu^½ Å in mass-weighted distance, and give 0.64 eV to phonons, so the emission peaks at 2.57 eV. Of that relaxation, 0.24 eV is the correction for the cell's size, mostly for the ions' polarisation beyond it. The motion and its forces are only those within the cell. An atom moves by 1.5 Å or more, even to the nearest copy of the final structure. Any error in HSE06's gap passes into these energies. One pair of parabolas doesn't describe so long a move, so the phonons' energy, the Huang–Rhys factor and the barrier can't be trusted. This isn't the light of a transition within Pd's own d or f shells, which wasn't calculated. In our tests of an earlier version of this method in GaN, emission peaks were 0.15 to 0.9 eV too low, or 4 to 26% of its gap.", "Where Pd has a partly filled d or f shell, its levels are less sure, since r²SCAN misplaces such a shell. That near the valence-band top, and at so high a charge, (+4/+3) may not lie in the gap at all, given the error of the correction for the cell's size.", "With the Fermi level at the valence-band top, the formation energy is 29.48 eV at a charge of −4. By these runs that charge is never stable, and in a larger cell the defect may not keep it.", "N₂ is taken as no richer than at 1000 K and 1 bar, and all else is at 0 K.", "The size correction reaches 5.1 eV in the first supercell, so the energy at a charge of +4, +3 and +2 is less sure. The level (+4/+3) lies inside r²SCAN's own valence band, and would leave the gap if it moved with that edge to HSE06's. The level (+3/+2) lies inside r²SCAN's own valence band, and would leave the gap if it moved with that edge to HSE06's. Its structure at a charge of −1 and −2 isn't described here, and may differ by bonds that are broken or made. HSE06 often makes so wide a gap too narrow, by a few tenths of an eV or, in the widest, by over 2 eV, so levels may lie further from one edge or both than is given, and one just inside the true gap may be missed. The edges' error also passes into the formation energies of charged states, and of those with a shallow or localised carrier.", "The chemical potentials rest on energies at 0 K in r²SCAN, by our DFT code, of the elements, the host and any competing phases, each relaxed within its symmetry and searched for lower magnetic states in small cells. Those phases were picked from lists of known and predicted crystals by earlier calculations and learned potentials' estimates, so one may have been missed. Unmeasured cells that seem to be only the host with a little of the guest weren't counted."], "on HSE06": ["Our DFT code then relaxed the perfect cell and nine of the defect's structures in HSE06, on the same lattice. The perfect cell's atoms moved by up to 0.01 Å, which gained 0.01 eV, and the defect's structures were given the same moves beforehand. The valence-band top and the gap of 5.23 eV are HSE06's by our DFT code for the crystal's own cell, whose atoms were relaxed likewise, but on a k-mesh and with its symmetry kept. That hardly changed the gap.", "At each structure's end our DFT code searched for a lower electronic state, with the net spin free. The atoms were held in that search, so it can miss a state that is lower only once they have moved. For the states that count it found none more than 0.03 eV lower.", "With r²SCAN, VASP also relaxed the states that are stable or nearly so in a larger supercell, of 128 atoms whose images lie 11.8 Å apart, and corrected them likewise. That changed their energies by −0.04 eV at +4, +0.03 eV at +3, +0.06 eV at +2, +0.33 eV at +1, +0.46 eV at 0, +0.09 eV at −1 and +0.12 eV at −2. HSE06 wasn't run in that cell, and its energies at those charges are given the same changes. A still larger cell might move a level by up to as much again, either way. Any other charge takes the change of the nearest one that was repeated.", "As the Fermi level rises through the gap, the defect's charge goes from +3 to +2, then +1, then 0, then −1, then −2. (+3/+2) lies 0.26 eV above the valence-band top and 4.97 eV below the conduction-band bottom. (+2/+1) lies 1.35 eV above the valence-band top and 3.88 eV below the conduction-band bottom. (+1/0) lies 1.85 eV above the valence-band top and 3.38 eV below the conduction-band bottom. (0/−1) lies 4.76 eV above the valence-band top and 0.47 eV below the conduction-band bottom. (−1/−2) lies 4.81 eV above the valence-band top and 0.42 eV below the conduction-band bottom.", "Counting from the valence-band top, the study from r²SCAN's energies, in the same gap, has (+4/+3) at 0.05 eV; (+3/+2) at 0.47 eV; (+2/+1) at 1.51 eV; (+1/0) at 2.01 eV; (0/−1) at 4.64 eV; (−1/−2) at 4.90 eV.", "At a charge of +2, with two unpaired electrons and 47% of the atoms' spin on one Pd, it has 5 N at 2.09 to 2.29 Å and 3 Al at 2.32 to 2.36 Å, and one Al atom has moved 1.0 Å away from it. At a charge of +3, with one unpaired electron and 66% of the atoms' spin on one Pd and one N, it has 6 N at 2.12 to 2.53 Å and 3 Al at 2.33 to 2.38 Å, and one Al atom has moved 0.9 Å away from it. At a charge of +1, with one unpaired electron and 52% of the atoms' spin on one Pd, it has 3 N at 2.02 to 2.30 Å, 1 Al at 2.19 Å and 1 Ga at 2.43 Å, and one Al atom has moved 1.1 Å away from it. At a charge of 0, it has 2 N at 2.02 to 2.18 Å and 2 Al at 2.16 to 2.32 Å, and one Al atom has moved 1.1 Å away from it. At a charge of −1, with one unpaired electron and 32% of the atoms' spin on one Ga, it has 2 N at 2.00 to 2.03 Å, 1 Ga at 2.20 Å and 2 Al at 2.40 Å, and one Ga atom has moved 0.8 Å away from it.", "The defect's own relaxation in HSE06 gained 0.05 eV at +4, 0.04 eV at +3, 0.03 eV at +2, 0.02 eV at +1, 0.02 eV at 0, 0.02 eV at −1, 0.02 eV at −2, 0.02 eV at −3 and 0.03 eV at −4.", "At a charge of +1 the defect can capture an electron from the conduction-band bottom, which frees 3.38 eV. The atoms then rearrange, by 29.0 amu^½ Å in mass-weighted distance, and give 0.72 eV to phonons, so the emission peaks at 2.66 eV. Of that relaxation, 0.24 eV is the correction for the cell's size, mostly for the ions' polarisation beyond it. The motion and its forces are only those within the cell. An atom moves by 1.5 Å or more, even to the nearest copy of the final structure. Any error in HSE06's gap passes into these energies. One pair of parabolas doesn't describe so long a move, so the phonons' energy, the Huang–Rhys factor and the barrier can't be trusted. This isn't the light of a transition within Pd's own d or f shells, which wasn't calculated. This hybrid's light, as it's calculated here, wasn't checked against measurement.", "Where Pd has a partly filled d or f shell, its levels are less sure, since its starting structures and spins come from semilocal functionals, and a hybrid too can misplace such a shell. That near the valence-band top, and at so high a charge, (+3/+2) may not lie in the gap at all, given the error of the correction for the cell's size.", "The charge −1 is stable by only 0.02 eV, which is within this method's error, so it may not be stable at all. HSE06 often makes so wide a gap too narrow, by a few tenths of an eV or, in the widest, by over 2 eV, so levels may lie further from one edge or both than is given, and one just inside the true gap may be missed.", "The search can miss holes that are trapped on separate anions, and the hybrid was given a further start for them only where its notes say so, on one choice of atoms. So a state with several holes may lie lower than any here, by some tenths of an eV or more, which would move or add levels on the valence band's side."], "on DD-RSH-CAM": ["Our DFT code then relaxed the perfect cell and nine of the defect's structures in DD-RSH-CAM, on the same lattice. The perfect cell's atoms moved by up to 0.01 Å, which gained 0.00 eV, and the defect's structures were given the same moves beforehand. The valence-band top and the gap of 5.99 eV are DD-RSH-CAM's by our DFT code for the crystal's own cell, whose atoms were relaxed likewise, but on a k-mesh and with its symmetry kept. That hardly changed the gap. DD-RSH-CAM's share of exact exchange falls from 100% at short range to 23% at long range, which is the inverse of the crystal's electronic permittivity, and is half way between at 0.3 Å.", "At each structure's end our DFT code searched for a lower electronic state, with the net spin free. The atoms were held in that search, so it can miss a state that is lower only once they have moved. For the states that count it found none more than 0.03 eV lower.", "With r²SCAN, VASP also relaxed the states that are stable or nearly so in a larger supercell, of 128 atoms whose images lie 11.8 Å apart, and corrected them likewise. That changed their energies by −0.04 eV at +4, +0.03 eV at +3, +0.06 eV at +2, +0.33 eV at +1, +0.46 eV at 0, +0.09 eV at −1 and +0.12 eV at −2. DD-RSH-CAM wasn't run in that cell, and its energies at those charges are given the same changes. A still larger cell might move a level by up to as much again, either way. Any other charge takes the change of the nearest one that was repeated.", "As the Fermi level rises through the gap, the defect's charge goes from +4 to +3, then +2, then +1, then 0, then −2. (+4/+3) lies 0.17 eV above the valence-band top and 5.82 eV below the conduction-band bottom. (+3/+2) lies 0.52 eV above the valence-band top and 5.46 eV below the conduction-band bottom. (+2/+1) lies 1.99 eV above the valence-band top and 4.00 eV below the conduction-band bottom. (+1/0) lies 2.40 eV above the valence-band top and 3.59 eV below the conduction-band bottom. (0/−2) lies 5.54 eV above the valence-band top and 0.45 eV below the conduction-band bottom. It takes more than one electron at once, but there the charge −1 lies 0.05 eV higher, so near that a negative U isn't shown.", "Counting from the valence-band top, the study from r²SCAN's energies, in HSE06's gap of 5.2 eV, has (+4/+3) at 0.05 eV; (+3/+2) at 0.47 eV; (+2/+1) at 1.51 eV; (+1/0) at 2.01 eV; (0/−1) at 4.64 eV; (−1/−2) at 4.90 eV. That puts (+4/+3) 5.18 eV, (+3/+2) 4.76 eV, (+2/+1) 3.72 eV, (+1/0) 3.22 eV, (0/−1) 0.59 eV and (−1/−2) 0.33 eV below HSE06's conduction-band bottom.", "At a charge of +2, with two unpaired electrons and 51% of the atoms' spin on one Pd, it has 5 N at 2.09 to 2.28 Å and 3 Al at 2.35 Å, and one Al atom has moved 1.0 Å away from it. At a charge of +3, with one unpaired electron and 70% of the atoms' spin on one N and one Pd, it has 6 N at 2.11 to 2.53 Å and 3 Al at 2.33 to 2.39 Å, and one Al atom has moved 0.9 Å away from it. At a charge of +1, with one unpaired electron and 59% of the atoms' spin on one Pd, it has 3 N at 2.03 to 2.31 Å, 1 Al at 2.19 Å and 1 Ga at 2.44 Å, and one Al atom has moved 1.1 Å away from it. At a charge of +4, it has 6 N at 2.05 to 2.25 Å and 3 Al at 2.31 to 2.43 Å, and one Al atom has moved 0.9 Å away from it. At a charge of 0, it has 2 N at 2.03 to 2.19 Å and 2 Al at 2.15 to 2.32 Å, and one Al atom has moved 1.0 Å away from it.", "The defect's own relaxation in DD-RSH-CAM gained 0.07 eV at +4, 0.05 eV at +3, 0.05 eV at +2, 0.04 eV at +1, 0.03 eV at 0, 0.02 eV at −1, 0.03 eV at −2, 0.03 eV at −3 and 0.04 eV at −4.", "At a charge of +1 the defect can capture an electron from the conduction-band bottom, which frees 3.59 eV. The atoms then rearrange, by 28.9 amu^½ Å in mass-weighted distance, and give 0.84 eV to phonons, so the emission peaks at 2.75 eV. Of that relaxation, 0.25 eV is the correction for the cell's size, mostly for the ions' polarisation beyond it. The motion and its forces are only those within the cell. An atom moves by 1.5 Å or more, even to the nearest copy of the final structure. Any error in DD-RSH-CAM's gap passes into these energies. One pair of parabolas doesn't describe so long a move, so the phonons' energy, the Huang–Rhys factor and the barrier can't be trusted. This isn't the light of a transition within Pd's own d or f shells, which wasn't calculated. This hybrid's light, as it's calculated here, wasn't checked against measurement.", "Where Pd has a partly filled d or f shell, its levels are less sure, since its starting structures and spins come from semilocal functionals, and a hybrid too can misplace such a shell. That near the valence-band top, and at so high a charge, (+4/+3) may not lie in the gap at all, given the error of the correction for the cell's size.", "The search can miss holes that are trapped on separate anions, and the hybrid was given a further start for them only where its notes say so, on one choice of atoms. So a state with several holes may lie lower than any here, by some tenths of an eV or more, which would move or add levels on the valence band's side."]}, "run_times": ["HSE06 single point, with a search for lower states, in our DFT code, 2 runs (64 to 65 atoms): 99 to 120 s each on 8 vCPUs (AMD EPYC, Intel Xeon).", "HSE06 relaxation, with a search for lower states, in our DFT code, 10 runs (64 to 65 atoms): 53 to 2,395 s each on 8 vCPUs (AMD EPYC, Intel Xeon).", "HSE06 band edges of the host in our DFT code (16 atoms): 16 s on 16 vCPUs (AMD EPYC).", "HSE06 relaxation of the host's own cell in our DFT code (16 atoms): 155 s on 8 vCPUs (Intel Xeon).", "HSE06 band edges of the host in our DFT code (16 atoms): 84 s on 8 vCPUs (Intel Xeon).", "DD-RSH-CAM single point, with a search for lower states, in our DFT code, 2 runs (64 to 65 atoms): 124 to 187 s each on 8 vCPUs (AMD EPYC, Intel Xeon).", "DD-RSH-CAM relaxation, with a search for lower states, in our DFT code, 10 runs (64 to 65 atoms): 70 to 1,493 s each on 8 vCPUs (AMD EPYC, Intel Xeon).", "DD-RSH-CAM band edges of the host in our DFT code (16 atoms): 28 s on 16 vCPUs (AMD EPYC).", "DD-RSH-CAM relaxation of the host's own cell in our DFT code (16 atoms): 94 s on 8 vCPUs (AMD EPYC).", "DD-RSH-CAM band edges of the host in our DFT code (16 atoms): 79 s on 8 vCPUs (AMD EPYC).", "HSE06 single point of a reference in our DFT code (1 atoms): 34 s on 8 vCPUs (Intel Xeon).", "r²SCAN single point, with a search for lower states, in our DFT code, 8 runs (64 to 65 atoms): 20 to 146 s each on 8 vCPUs (AMD EPYC, Intel Xeon).", "r²SCAN single point of a reference in our DFT code (1 atoms): 3 s on 8 vCPUs (AMD EPYC).", "G₀W₀ of the host in our DFT code (16 atoms): 24 s on 16 vCPUs (AMD EPYC).", "G₀W₀ of a doped supercell in our DFT code, 3 runs (65 atoms): 28 to 84 s each on 16 vCPUs (AMD EPYC, Intel Xeon)."]}